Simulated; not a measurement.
{"material": "amorphous In₃₁Si₂₇Zn₂₃Sn₁₉ oxide", "family": "amorphous oxide semiconductors", "design": {"base": "In", "second": "Zn", "second_percent": 23, "third": "Sn", "third_percent": 19, "fourth": "Si", "fourth_percent": 27}, "nominal_atomic_percent": {"In": 11.85, "O": 61.76, "Si": 10.33, "Sn": 7.27, "Zn": 8.8}, "method": "One cell of this glass, which learned potentials quenched from the melt and DFT then relaxed. One cell's values scatter about the glass's. Springs kept the hot anions from pairing. So fast a quench leaves more disorder than a real glass has, and the composition may really crystallise or unmix. VASP then calculated the cells in r²SCAN+rVV10 at one k-point, without spin. A cell counts as relaxed if no force is over 0.15 eV/Å. A learned potential proposes how the ions follow a strain or a field, and directions in which it slides are pinned. That can leave one cell's modulus a fifth too high. The moduli are Voigt's averages, an upper bound. Neighbours are counted within 1.32 times the cation's usual distance to its three nearest anions, and their means are over the cations. The mean bond length averages each kind of bond's median. The formation energy is from the elements' crystals and molecules, whose runs had their own cutoff and k-meshes, with no correction. The electrons' responses are plain r²SCAN's. ε∞ is from our DFT code, by perturbation theory on a 3×3×3 mesh, with the cells as VASP had relaxed them. The ions' part of κ is VASP's, with Born charges from a finite field at one k-point. The spectrum is VASP's, of independent electrons on a 3×3×3 mesh, with the empty bands raised by HSE06's shift. Tauc's line is fitted where α is 30,000 to 200,000 per cm, and no gap is given where it ends well below the cells' lowest transitions. The index is at 633 nm, from our DFT code's ε∞, with that spectrum's dispersion.", "check_against_measurements": {"summary": "Against measurements on dense films and bulk glasses of oxides and oxynitrides, this method's mean error, and its root-mean-square error in a change, were: density 1% low and 5% (45 cases); Young's modulus 18% low and 21% (29 cases); index 1% high and 3% (34 cases); dielectric constant κ 3% low and 37% (76 cases); Tauc gap 13% low and 23% (31 cases, and 1 with no value). Over amorphous materials of all sorts, they were 1% high and 2% for 50 bond lengths, and 1% high and 13% for 53 coordination numbers. No formation energy or thermal conductivity was compared. Those cases had ε∞ from VASP's finite field at one k-point, so the index and κ with our DFT code's ε∞ haven't been compared with measurements.", "properties": {"density": {"bar": "met", "least_change_taken_as_resolved": "12%"}, "Young's modulus": {"bar": "missed, with an error in a change of 21% (23% among films), against a bar of 11% and 64% for predicting no change", "least_change_taken_as_resolved": "26%"}, "refractive index": {"bar": "missed, with an error in a change of 4.1% among films, against a bar of 3.5% and 19% for predicting no change", "least_change_taken_as_resolved": "7%"}, "dielectric constant κ": {"bar": "missed, with an error in a change of 37% (45% among films), against a bar of 15% and 90% for predicting no change", "least_change_taken_as_resolved": "57%"}, "mean bond length": {"bar": "missed, with an error in a change of 2.7% among films, against a bar of 2% and 22% for predicting no change", "least_change_taken_as_resolved": "4%"}, "mean coordination number": {"bar": "missed, with an error in a change of 13% (15% among films), against a bar of 10% and 69% for predicting no change", "least_change_taken_as_resolved": "17%"}}}, "atoms_in_the_cell": {"In": 12, "O": 63, "Si": 11, "Sn": 7, "Zn": 9}, "density_g_per_cm3": 5.338, "youngs_modulus_gpa": 99.727, "mean_coordination": 4.949, "mean_bond_length_angstrom": 1.984, "formation_energy_ev_per_atom": -2.122, "static_dielectric_constant": 11.931, "refractive_index": 1.932, "bulk_modulus_gpa": 93.753, "shear_modulus_gpa": 37.698, "electronic_dielectric_constant": 3.608, "hse06_gap_between_levels_at_gamma_ev": 2.954, "failures": [], "structure_from_the_learned_potential": {"cubic_cell_side_angstrom": 10.876, "positions_angstrom": {"In": [[3.55, 1.779, 4.868], [10.503, 1.384, 2.146], [10.483, 6.789, 4.357], [2.767, 7.292, 6.334], [4.498, 5.09, 4.84], [2.167, 10.034, 10.379], [8.066, 8.998, 7.275], [7.932, 5.762, 5.635], [0.009, 4.439, 7.266], [4.255, 2.108, 8.534], [9.188, 10.682, 10.319], [3.872, 2.259, 1.354]], "O": [[3.889, 6.167, 7.783], [0.437, 3.514, 5.307], [5.937, 5.895, 6.327], [8.176, 3.193, 10.426], [8.663, 7.363, 8.604], [6.598, 5.927, 1.006], [1.281, 9.338, 1.432], [10.208, 9.253, 7.594], [0.934, 7.901, 5.852], [6.307, 9.363, 6.244], [6.122, 2.657, 7.65], [9.462, 10.487, 1.593], [3.588, 7.63, 1.825], [8.37, 7.796, 5.446], [5.803, 3.337, 1.653], [8.328, 8.09, 2.341], [7.371, 10.529, 3.579], [3.996, 6.576, 10.273], [6.343, 5.303, 8.946], [2.843, 3.521, 9.368], [9.968, 5.824, 6.138], [2.509, 5.163, 5.827], [5.189, 3.152, 5.318], [1.096, 0.306, 6.355], [10.81, 4.113, 10.583], [10.478, 6.597, 1.987], [5.038, 1.623, 10.412], [2.766, 0.374, 1.12], [0.872, 5.991, 8.443], [1.177, 5.413, 3.565], [7.03, 1.286, 5.496], [6.903, 8.744, 10.836], [3.781, 7.156, 4.466], [4.23, 9.591, 10.279], [7.85, 3.687, 5.934], [1.182, 0.542, 3.257], [1.755, 8.442, 9.165], [0.494, 2.487, 8.053], [10.132, 8.745, 10.538], [5.082, 0.115, 8.052], [10.82, 1.144, 10.799], [10.307, 3.448, 2.318], [3.786, 8.906, 7.165], [7.2, 0.397, 0.461], [4.374, 1.244, 3.063], [7.764, 10.506, 8.809], [8.852, 5.799, 10.797], [8.844, 5.379, 3.759], [5.517, 8.784, 3.247], [5.968, 5.352, 3.455], [5.973, 7.685, 8.486], [4.077, 5.105, 1.619], [1.918, 3.056, 1.088], [9.194, 4.387, 8.518], [10.627, 8.839, 3.811], [2.893, 2.091, 6.858], [2.103, 0.836, 8.972], [9.084, 10.566, 5.637], [1.862, 5.959, 0.541], [3.028, 9.542, 3.406], [4.396, 10.867, 5.466], [2.856, 3.494, 3.935], [9.119, 1.678, 3.832]], "Si": [[1.687, 4.333, 4.674], [8.215, 0.597, 4.614], [9.26, 4.374, 10.142], [5.685, 4.942, 1.921], [4.919, 10.006, 6.734], [3.395, 6.372, 0.86], [5.517, 6.239, 7.863], [3.999, 8.225, 3.26], [6.561, 2.722, 6.059], [1.557, 1.354, 7.458], [2.101, 10.422, 2.387]], "Sn": [[1.214, 2.543, 10.097], [0.683, 4.817, 1.63], [10.736, 7.739, 8.836], [10.274, 8.615, 1.762], [0.005, 9.664, 5.694], [7.245, 6.934, 10.062], [5.977, 10.439, 9.894]], "Zn": [[7.385, 3.676, 8.575], [6.802, 2.262, 0.474], [8.388, 6.139, 2.021], [7.266, 8.512, 4.121], [7.449, 9.71, 1.675], [9.527, 3.582, 4.176], [5.414, 10.71, 3.749], [2.606, 5.474, 9.25], [3.892, 8.145, 9.063]]}}, "structure_relaxed_by_dft": {"cubic_cell_side_angstrom": 10.857, "positions_angstrom": {"In": [[3.501, 1.755, 4.842], [10.501, 1.386, 2.146], [10.468, 6.792, 4.339], [2.73, 7.25, 6.362], [4.486, 5.088, 4.845], [2.152, 10.032, 10.37], [8.046, 8.983, 7.264], [7.925, 5.756, 5.623], [0.015, 4.429, 7.24], [4.25, 2.098, 8.514], [9.172, 10.681, 10.304], [3.878, 2.265, 1.364]], "O": [[3.886, 6.128, 7.774], [0.42, 3.493, 5.291], [5.938, 5.883, 6.315], [8.188, 3.163, 10.401], [8.645, 7.347, 8.595], [6.582, 5.92, 1.002], [1.272, 9.343, 1.436], [10.198, 9.233, 7.577], [0.939, 7.901, 5.804], [6.293, 9.341, 6.221], [6.108, 2.65, 7.626], [9.449, 10.486, 1.586], [3.562, 7.601, 1.84], [8.369, 7.791, 5.444], [5.817, 3.331, 1.674], [8.319, 8.068, 2.336], [7.367, 10.496, 3.569], [4.03, 6.574, 10.262], [6.34, 5.289, 8.937], [2.851, 3.516, 9.355], [9.959, 5.82, 6.121], [2.486, 5.132, 5.827], [5.152, 3.147, 5.304], [1.093, 0.314, 6.332], [10.809, 4.115, 10.55], [10.483, 6.596, 1.972], [5.032, 1.632, 10.396], [2.76, 0.395, 1.128], [0.893, 5.995, 8.396], [1.181, 5.41, 3.559], [6.997, 1.284, 5.462], [6.872, 8.725, 10.826], [3.769, 7.144, 4.488], [4.211, 9.58, 10.278], [7.832, 3.678, 5.904], [1.199, 0.561, 3.284], [1.75, 8.431, 9.157], [0.492, 2.49, 8.043], [10.108, 8.736, 10.519], [5.075, 0.101, 8.045], [10.818, 1.138, 10.775], [10.288, 3.448, 2.301], [3.774, 8.87, 7.156], [7.183, 0.396, 0.462], [4.382, 1.235, 3.057], [7.749, 10.483, 8.799], [8.841, 5.785, 10.782], [8.827, 5.376, 3.746], [5.508, 8.754, 3.239], [5.96, 5.365, 3.461], [5.97, 7.676, 8.468], [4.072, 5.08, 1.617], [1.923, 3.058, 1.092], [9.183, 4.383, 8.492], [10.593, 8.857, 3.794], [2.887, 2.094, 6.84], [2.106, 0.836, 8.952], [9.065, 10.569, 5.647], [1.875, 5.937, 0.505], [3.021, 9.524, 3.408], [4.369, 10.843, 5.463], [2.836, 3.477, 3.907], [9.103, 1.673, 3.814]], "Si": [[1.673, 4.313, 4.66], [8.197, 0.596, 4.601], [9.254, 4.363, 10.119], [5.682, 4.935, 1.931], [4.9, 9.976, 6.723], [3.404, 6.356, 0.855], [5.513, 6.224, 7.852], [3.986, 8.202, 3.27], [6.535, 2.718, 6.03], [1.552, 1.356, 7.443], [2.104, 10.416, 2.395]], "Sn": [[1.223, 2.543, 10.084], [0.69, 4.817, 1.624], [10.714, 7.723, 8.826], [10.251, 8.611, 1.756], [10.855, 9.655, 5.675], [7.224, 6.919, 10.053], [5.958, 10.422, 9.887]], "Zn": [[7.384, 3.657, 8.543], [6.799, 2.265, 0.478], [8.38, 6.117, 2.009], [7.24, 8.487, 4.126], [7.425, 9.688, 1.679], [9.491, 3.57, 4.166], [5.412, 10.687, 3.764], [2.605, 5.458, 9.247], [3.873, 8.136, 9.052]]}}, "run_times": ["r²SCAN response to a field in our DFT code, 4 runs (99 to 102 atoms): 27 to 30 s each on one H100."]}